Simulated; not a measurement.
{"formula": "C26H6F10N2", "space_group": "P-1", "property": "band gap under pressure", "method": {"name": "r²SCAN+rVV10, from cells of slightly less and more volume with the shape and atoms relaxed, at 0 K", "program": "dft", "known_error": "In our tests of r²SCAN on nine mostly stiff crystals without moments, the gap's dE/d ln V was on average 1.0 eV from the measured one and its dE/dP 7 meV per GPa, though a soft crystal's error per GPa can be many times that."}, "notes": ["Its molecules, chains or layers are only weakly bound to one another, so the modulus, and any slope per GPa, is rough.", "The remaining notes are on the crystal's structure and ground state.", "In a crystal of molecules, the gap in r²SCAN+rVV10 was typically 35 to 45% narrower than by G₀W₀ in our tests."], "caution": "Some of these results are doubtful; see the notes after them.", "structure": {"cell": {"a": 5.788, "b": 7.797, "c": 11.009, "alpha": 87.58, "beta": 84.27, "gamma": 91.5}, "sites": [["C", "2i", 0.0018, 0.4201, 0.3413], ["C", "2i", 0.0206, 0.7786, 0.0756], ["C", "2i", 0.0288, 0.2603, 0.0426], ["C", "2i", 0.0701, 0.4468, 0.457], ["C", "2i", 0.0799, 0.2904, 0.1437], ["C", "2i", 0.0907, 0.0886, 0.732], ["C", "2i", 0.11, 0.8547, 0.3138], ["C", "2i", 0.1324, 0.1255, 0.8495], ["C", "2i", 0.1418, 0.3222, 0.2617], ["C", "2i", 0.2227, 0.7242, 0.1242], ["C", "2i", 0.2663, 0.7604, 0.2418], ["C", "2i", 0.3452, 0.256, 0.3021], ["C", "2i", 0.3937, 0.287, 0.4203], ["H", "2i", 0.1561, 0.5245, 0.6854], ["H", "2i", 0.4599, 0.1815, 0.2427], ["H", "2i", 0.4525, 0.7649, 0.5448], ["N", "2i", 0.2606, 0.3792, 0.4968], ["F", "2i", 0.1522, 0.8888, 0.4265], ["F", "2i", 0.2403, -0.0019, 0.6631], ["F", "2i", 0.3233, 0.0655, 0.8926], ["F", "2i", 0.3755, 0.6341, 0.0575], ["F", "2i", 0.4544, 0.7022, 0.2882]], "relaxed_in": "r²SCAN+rVV10", "starting_structure": "a measured one from the Crystallography Open Database"}, "values": {"gap_slope_with_pressure_meV_per_GPa": -76.8, "gap_slope_with_log_volume_eV": 1.0, "least_direct_gap_slope_with_log_volume_eV": 0.88, "hydrostatic_bulk_modulus_GPa": 13.0}, "ground_state": {"method": "r²SCAN+rVV10", "program": "dft", "energy_above_hull_meV_per_atom": 418, "band_gap_eV": 2.78, "magnetic_order": "none"}, "notes_on_the_results": {"notes": ["With 2% less and more volume (steps of 0.02 in ln V), and the shape and atoms relaxed, the pressure changes by +0.28 and −0.23 GPa, which is a bulk modulus of 13.0 GPa. Each 1% of volume changes a by 0.36%, b by 0.44% and c by 0.16%, and the angles too.", "The r²SCAN+rVV10 gap changes by −21 meV when squeezed and by +19 meV when stretched, so dE/d ln V is 1.00 eV and dE/dP is −76.8 meV per GPa.", "The least direct gap changes by −20 meV when squeezed and by +15 meV when stretched, so its dE/d ln V is 0.88 eV and its dE/dP is −68.0 meV per GPa.", "A slope of under 1 eV in the volume is within the method's error, so even its sign is unsure."]}, "run_times": {"this_property": ["r²SCAN+rVV10 relaxation in a fixed cell, 11 runs (44 atoms, 84 k-points): from 34 s (1 step) to 1.9 min (7 steps) on 16 vCPUs (Intel Xeon), summing to 13 min.", "r²SCAN+rVV10 single point with band energies, 3 runs (44 atoms, bands at 41 k-points): from 11 s (24 k-points) to 18 s (20 k-points) on 16 vCPUs (Intel Xeon), summing to 44 s.", "Together these used 3.7 vCPU-hours."]}}